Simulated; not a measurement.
{"material": "amorphous Al₅₇B₄₃ oxide", "family": "silicate glasses and oxynitrides", "design": {"base": "Al", "second": "B", "second_percent": 43, "third": null, "third_percent": 0, "fourth": null, "fourth_percent": 0, "nitrogen": 0}, "nominal_atomic_percent": {"Al": 22.8, "B": 17.2, "O": 60.0}, "method": "One cell of this glass, which learned potentials quenched from the melt and DFT then relaxed. One cell's values scatter about the glass's. Springs kept the hot anions from pairing. So fast a quench leaves more disorder than a real glass has, and the composition may really crystallise or unmix. VASP then calculated the cells in r²SCAN+rVV10 at one k-point, without spin. A cell counts as relaxed if no force is over 0.15 eV/Å. A learned potential proposes how the ions follow a strain or a field, and directions in which it slides are pinned. That can leave one cell's modulus a fifth too high. The moduli are Voigt's averages, an upper bound. Neighbours are counted within 1.32 times the cation's usual distance to its three nearest anions, and their means are over the cations. The mean bond length averages each kind of bond's median. The formation energy is from the elements' crystals and molecules, whose runs had their own cutoff and k-meshes, with no correction. The electrons' responses are plain r²SCAN's. The spectrum is of independent electrons on a finer mesh, with the empty bands raised by HSE06's shift. Tauc's line is fitted where α is 30,000 to 200,000 per cm, and no gap is given where it ends well below the cells' lowest transitions. The index is at 633 nm, from ε∞ in a finite field, with that spectrum's dispersion.", "check_against_measurements": {"summary": "Against measurements on dense films and bulk glasses of oxides and oxynitrides, this method's mean error, and its root-mean-square error in a change, were: density 1% low and 5% (45 cases); Young's modulus 18% low and 21% (29 cases); index 1% high and 3% (34 cases); dielectric constant κ 3% low and 37% (76 cases); Tauc gap 13% low and 23% (31 cases, and 1 with no value). Over amorphous materials of all sorts, they were 1% high and 2% for 50 bond lengths, and 1% high and 13% for 53 coordination numbers. No formation energy or thermal conductivity was compared.", "properties": {"density": {"bar": "met", "least_change_taken_as_resolved": "12%"}, "Young's modulus": {"bar": "missed, with an error in a change of 21% (23% among films), against a bar of 11% and 64% for predicting no change", "least_change_taken_as_resolved": "26%"}, "refractive index": {"bar": "missed, with an error in a change of 4.1% among films, against a bar of 3.5% and 19% for predicting no change", "least_change_taken_as_resolved": "7%"}, "dielectric constant κ": {"bar": "missed, with an error in a change of 37% (45% among films), against a bar of 15% and 90% for predicting no change", "least_change_taken_as_resolved": "45%"}, "Tauc gap": {"bar": "missed, with an error in a change of 23%, against a bar of 9% and 39% for predicting no change", "least_change_taken_as_resolved": "26%"}, "mean bond length": {"bar": "missed, with an error in a change of 2.7% among films, against a bar of 2% and 22% for predicting no change", "least_change_taken_as_resolved": "4%"}, "mean coordination number": {"bar": "missed, with an error in a change of 13% (15% among films), against a bar of 10% and 69% for predicting no change", "least_change_taken_as_resolved": "17%"}}}, "atoms_in_the_cell": {"Al": 23, "B": 17, "O": 60}, "density_g_per_cm3": 2.702, "youngs_modulus_gpa": 124.013, "mean_coordination": 4.025, "mean_bond_length_angstrom": 1.681, "formation_energy_ev_per_atom": -2.945, "bulk_modulus_gpa": 89.245, "shear_modulus_gpa": 48.886, "failures": [], "structure_from_the_learned_potential": {"cubic_cell_side_angstrom": 10.269, "positions_angstrom": {"Al": [[9.591, 3.716, 2.904], [8.173, 0.209, 0.275], [4.848, 6.571, 0.152], [6.735, 1.644, 8.648], [8.172, 6.728, 3.351], [2.255, 2.746, 9.266], [2.736, 4.559, 1.138], [0.851, 6.235, 3.072], [4.693, 2.939, 7.001], [0.789, 0.936, 4.265], [6.719, 8.696, 8.299], [9.696, 2.174, 6.925], [3.87, 7.901, 8.064], [3.569, 2.197, 3.595], [8.839, 7.232, 7.004], [6.094, 5.499, 8.183], [2.362, 6.133, 5.705], [1.693, 7.53, 0.375], [0.598, 8.605, 5.012], [2.186, 3.016, 6.153], [4.341, 4.979, 3.147], [2.222, 0.303, 1.434], [9.83, 9.017, 2.08]], "B": [[6.413, 7.56, 1.61], [0.485, 1.136, 9.413], [6.177, 0.814, 3.01], [8.388, 3.789, 8.669], [4.855, 0.206, 6.986], [7.07, 4.16, 2.968], [8.58, 1.119, 3.05], [9.258, 7.94, 9.774], [2.643, 9.728, 6.372], [4.92, 3.665, 9.874], [8.699, 9.671, 6.459], [6.964, 6.599, 5.722], [6.87, 2.847, 0.981], [0.032, 4.047, 0.017], [4.685, 5.804, 5.861], [0.15, 4.897, 6.528], [5.068, 9.691, 1.351]], "O": [[7.268, 6.29, 7.013], [5.593, 7.261, 8.712], [3.696, 0.335, 6.288], [9.558, 3.897, 6.45], [0.701, 1.957, 8.321], [0.887, 2.015, 5.661], [8.913, 0.387, 1.924], [3.722, 6.627, 6.742], [3.225, 7.429, 9.725], [1.674, 6.153, 1.536], [5.196, 4.689, 6.702], [7.385, 0.972, 3.677], [5.052, 9.319, 7.684], [5.903, 4.403, 3.5], [9.732, 8.681, 6.336], [9.675, 0.445, 9.626], [5.685, 1.302, 7.025], [9.762, 3.795, 1.196], [5.305, 8.344, 1.113], [8.775, 8.67, 0.595], [7.409, 4.629, 8.88], [1.763, 9.864, 5.329], [7.522, 9.044, 6.735], [3.677, 2.8, 5.276], [5.388, 2.835, 8.756], [6.198, 0.1, 1.805], [9.657, 4.096, 9.106], [1.556, 4.672, 6.282], [3.189, 3.689, 2.701], [8.193, 4.936, 3.224], [1.426, 4.111, 10.156], [0.222, 7.421, 9.729], [3.027, 2.858, 7.689], [3.738, 5.491, 4.748], [4.079, 5.747, 1.59], [3.878, 10.237, 1.14], [7.466, 3.05, 2.229], [1.286, 9.044, 1.391], [9.581, 1.986, 3.533], [2.483, 8.785, 7.309], [8.989, 0.683, 6.316], [2.127, 1.176, 3.038], [10.227, 6.196, 6.814], [5.779, 3.556, 0.756], [6.536, 6.451, 0.893], [4.84, 5.054, 9.402], [1.469, 7.133, 4.557], [8.399, 7.815, 8.703], [6.976, 10.187, 9.222], [7.416, 1.926, 0.148], [7.043, 7.873, 2.746], [8.111, 6.96, 5.071], [3.588, 3.281, 0.058], [5.718, 6.591, 5.253], [0.546, 4.664, 3.648], [9.732, 7.304, 2.777], [8.2, 2.527, 8.036], [5.044, 1.324, 3.466], [1.636, 1.256, 10.266], [10.24, 9.653, 3.745]]}}, "structure_relaxed_by_dft": {"cubic_cell_side_angstrom": 10.273, "positions_angstrom": {"Al": [[9.602, 3.722, 2.917], [8.183, 0.212, 0.276], [4.849, 6.577, 0.157], [6.742, 1.644, 8.656], [8.189, 6.735, 3.357], [2.261, 2.745, 9.271], [2.738, 4.557, 1.141], [0.86, 6.243, 3.074], [4.705, 2.941, 7.006], [0.798, 0.939, 4.262], [6.717, 8.699, 8.3], [9.704, 2.172, 6.917], [3.861, 7.908, 8.073], [3.58, 2.193, 3.601], [8.843, 7.231, 7.005], [6.091, 5.509, 8.188], [2.349, 6.136, 5.717], [1.694, 7.527, 0.374], [0.592, 8.61, 5.014], [2.201, 3.01, 6.158], [4.338, 4.98, 3.155], [2.235, 0.304, 1.423], [9.84, 9.026, 2.077]], "B": [[6.424, 7.558, 1.612], [0.484, 1.128, 9.4], [6.184, 0.802, 3.01], [8.388, 3.789, 8.671], [4.857, 0.206, 6.985], [7.07, 4.166, 2.979], [8.592, 1.118, 3.053], [9.259, 7.938, 9.778], [2.635, 9.742, 6.384], [4.928, 3.668, 9.882], [8.691, 9.682, 6.451], [6.957, 6.613, 5.725], [6.878, 2.85, 0.985], [0.033, 4.049, 0.03], [4.674, 5.814, 5.866], [0.15, 4.891, 6.526], [5.075, 9.693, 1.332]], "O": [[7.261, 6.307, 7.021], [5.59, 7.267, 8.718], [3.701, 0.334, 6.277], [9.553, 3.893, 6.45], [0.696, 1.966, 8.316], [0.898, 2.02, 5.657], [8.926, 0.393, 1.921], [3.71, 6.637, 6.752], [3.227, 7.43, 9.732], [1.678, 6.154, 1.536], [5.192, 4.698, 6.709], [7.394, 0.959, 3.68], [5.049, 9.321, 7.69], [5.902, 4.413, 3.513], [9.723, 8.681, 6.334], [9.677, 0.433, 9.615], [5.694, 1.3, 7.031], [9.775, 3.781, 1.213], [5.304, 8.339, 1.11], [8.78, 8.677, 0.596], [7.399, 4.623, 8.867], [1.746, 9.876, 5.343], [7.51, 9.065, 6.737], [3.695, 2.802, 5.282], [5.395, 2.831, 8.761], [6.211, 0.093, 1.794], [9.65, 4.108, 9.127], [1.562, 4.661, 6.296], [3.192, 3.684, 2.705], [8.201, 4.944, 3.227], [1.429, 4.106, 10.168], [0.219, 7.41, 9.739], [3.038, 2.845, 7.695], [3.725, 5.498, 4.751], [4.09, 5.742, 1.592], [3.89, 10.248, 1.103], [7.467, 3.051, 2.24], [1.292, 9.048, 1.382], [9.594, 1.991, 3.535], [2.478, 8.812, 7.338], [8.998, 0.689, 6.298], [2.139, 1.168, 3.032], [10.23, 6.195, 6.807], [5.787, 3.563, 0.76], [6.546, 6.451, 0.887], [4.843, 5.059, 9.408], [1.465, 7.143, 4.561], [8.399, 7.821, 8.7], [6.976, 10.189, 9.231], [7.426, 1.929, 0.148], [7.045, 7.87, 2.757], [8.113, 6.97, 5.077], [3.593, 3.281, 0.06], [5.706, 6.61, 5.261], [0.546, 4.679, 3.664], [9.744, 7.312, 2.774], [8.21, 2.519, 8.039], [5.043, 1.31, 3.454], [1.641, 1.248, 10.258], [10.243, 9.661, 3.743]]}}, "run_times": ["melt and quench on the learned potential PET-MAD-S 1.6 (with VASP's single points, to correct its pressure), 6 runs (100 atoms): 3,861 to 6,778 s each on 4 vCPUs (AMD EPYC, Intel Xeon).", "r²SCAN+rVV10 relaxation in VASP, 6 runs (100 atoms): 198 to 690 s each on 16 vCPUs (AMD EPYC, Intel Xeon).", "r²SCAN response to a field in VASP, 4 runs (100 atoms): 452 to 855 s each on 16 vCPUs (AMD EPYC, Intel Xeon).", "r²SCAN+rVV10 force constants in VASP, 4 runs (100 atoms): 410 to 1,326 s each on 16 vCPUs (AMD EPYC, Intel Xeon).", "r²SCAN+rVV10 elastic constants in VASP, with no result: 760 s on 16 vCPUs (AMD EPYC).", "HSE06 levels in VASP, 4 runs (100 atoms): 92 to 147 s each on 16 vCPUs (AMD EPYC, Intel Xeon).", "r²SCAN optical spectrum in VASP, 4 runs (100 atoms): 295 to 477 s each on 16 vCPUs (AMD EPYC, Intel Xeon).", "r²SCAN+rVV10 elastic constants in VASP, 5 runs (100 atoms): 576 to 906 s each on 16 vCPUs (AMD EPYC, Intel Xeon)."]}